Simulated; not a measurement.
{"formula": "Ti8Bi2Te", "space_group": "C2/m", "property": "electric field gradients and quadrupole couplings", "method": {"name": "r²SCAN", "program": "dft", "known_error": "In our tests on 74 crystals, none a known magnet or with a U, 83 quadrupole couplings lay typically 10% from the measured ones, but small ones can be far off, and in four salts with nearly degenerate d orbitals Fe's Mössbauer splittings were mostly 1.6 to 3 times too large."}, "notes": ["The gradients are for atoms at rest. Vzz is the tensor's principal value of largest size. A coupling is the size of eQVzz/h, for the isotope's tabulated quadrupole moment Q (Stone, IAEA, INDC(NDS)-0833, 2021, and for Bi arXiv:2503.19488). A site's number counts its element's sites in the structure's order. The gradients are calculated with harder PAW data than usual, which can change the gradients at elements other than Bi by about a tenth.", "Spin–orbit coupling is left out, which can move the gradients at and beside Bi and Te. In our tests it moved some heavy elements' by next to nothing, and Bi's in Bi₂Se₃ by over half.", "The remaining notes are on the crystal's structure and ground state.", "r²SCAN can give a metal moments that are too large, or that the real one lacks, and can choose the wrong order."], "caution": "Some of these results are doubtful; see the notes after them.", "structure": {"cell": {"a": 16.151, "b": 4.854, "c": 5.292, "beta": 94.7}, "sites": [["Ti", "4i", 0.0875, 0, 0.5297], ["Ti", "4i", 0.1715, 0, 0.1051], ["Ti", "4i", 0.2645, 0, 0.6596], ["Ti", "4i", 0.453, 0, 0.739], ["Bi", "4i", 0.3514, 0, 0.2068], ["Te", "2a", 0, 0, 0]], "relaxed_in": "r²SCAN", "starting_structure": "a calculated one from the Alexandria database"}, "values": {"sites": {"Ti1": {"Vzz_1e21_V_per_m2": -2.41, "asymmetry": 0.96, "isotope": "49Ti", "quadrupole_coupling_size_MHz": 14.4, "highest_NQR_line_MHz": 2.78}, "Ti2": {"Vzz_1e21_V_per_m2": -3.95, "asymmetry": 0.22, "isotope": "49Ti", "quadrupole_coupling_size_MHz": 23.6, "highest_NQR_line_MHz": 5.03}, "Ti3": {"Vzz_1e21_V_per_m2": -2.03, "asymmetry": 0.59, "isotope": "49Ti", "quadrupole_coupling_size_MHz": 12.1, "highest_NQR_line_MHz": 2.5}, "Ti4": {"Vzz_1e21_V_per_m2": 2.1, "asymmetry": 0.49, "isotope": "49Ti", "quadrupole_coupling_size_MHz": 12.6, "highest_NQR_line_MHz": 2.62}, "Bi": {"Vzz_1e21_V_per_m2": -7.43, "asymmetry": 0.69, "isotope": "209Bi", "quadrupole_coupling_size_MHz": 75.8, "highest_NQR_line_MHz": 12.1}, "Te": {"Vzz_1e21_V_per_m2": 14.5, "asymmetry": 0.4}}}, "ground_state": {"method": "r²SCAN", "program": "dft", "energy_above_hull_meV_per_atom": 79, "magnetic_order": "ferrimagnetic"}, "notes_on_the_results": {"notes": ["By Löwdin's projections, Bi's p orbital along the axis of Vzz holds 1.29 electrons, and the two across it 1.27 each on average. These counts move charge from anions to cations, so they compare only between sites with like neighbours, and to about 0.03 electron. In our tests an imbalance of under 0.2 electron followed the gradient poorly.", "At Ti1, Ti2, Ti3, Ti4 and Te, a coarser mesh of k-points may change the gradient by up to a quarter, or by 0.04 × 10²¹ V/m² where it is small.", "The gradients are those of the magnetic state, whose order, uneven filling of the orbitals or slight distortion can give a site a gradient or an asymmetry that the structure's symmetry forbids. Where it makes a site's atoms differ, the largest is given. Vzz runs from −7.43 to +3.74 at Bi, from −2.41 to +1.87 at Ti1, from −3.95 to −3.65 at Ti2, from −2.03 to −1.48 at Ti3 and from +1.82 to +2.10 at Ti4. An NQR line leaves out the hyperfine field of that order, which would split it.", "Where the asymmetry is near 1, Vzz's sign and axis say little.", "The remaining notes are on the crystal's structure and ground state.", "In its magnetic order, a distortion shifts atoms by up to 0.03 Å, which is averaged out in the structure that is given."]}, "run_times": {"this_property": ["r²SCAN single point with electric field gradients, 2 runs (11 atoms, spin-polarised, 800 eV cutoff): 3.1 min (420 k-points) and 9.8 min (972 k-points) on 16 vCPUs.", "r²SCAN single point (11 atoms, 480 k-points, spin-polarised): 3.0 min on 16 vCPUs (AMD EPYC).", "Together these used 4.2 vCPU-hours."]}}